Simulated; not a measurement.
{"formula": "Sc7Hf", "space_group": "Immm", "property": "Bader charges", "method": {"name": "r²SCAN, with Bader's analysis of the density", "program": "our DFT code", "known_error": "In our tests on over 100 crystals, our DFT code's and VASP's mean charges of an element differed by 0.01 e in the median, and by about 0.3 e at most, in perchlorates, where our DFT code's match a calculation with all the electrons."}, "notes": ["Sites are numbered by element in the order of the structure's list, and are given only where an element's atoms differ by 0.05 e or more.", "A Bader charge is not an oxidation state: in a salt it's usually smaller, and in an alloy it also counts how the atoms share the space.", "Our own script averages the atoms' charges, and gives any maximum of the density on a bond between two like atoms of a non-metal or metalloid to those atoms.", "The values leave out spin–orbit coupling.", "The remaining notes are on the crystal's structure and ground state.", "r²SCAN can give a metal moments that are too large, or that the real one lacks, and can choose the wrong order."], "caution": "Some of these results are doubtful; see the notes after them.", "values": {"mean_charges_e": null}, "structure": {"cell": {"a": 3.181, "b": 10.132, "c": 12.052}, "sites": [["Sc", "2a", 0, 0, 0], ["Sc", "4i", 0, 0, 0.2634], ["Sc", "8l", 0, 0.2602, 0.3736], ["Hf", "2d", 0.5, 0, 0.5]], "relaxed_in": "r²SCAN", "starting_structure": "a calculated one from the Alexandria database"}, "ground_state": {"method": "r²SCAN", "program": "our DFT code", "energy_above_hull_meV_per_atom": 79, "magnetic_order": "antiferromagnetic"}, "notes_on_the_results": {"notes": ["A run for this analysis departs from the ground state's: a moment differs by 0.53 μB. So one of the two isn't converged, or they are in different states. For that reason its figures, which follow, don't count as the crystal's values.", "Bader charges, in e, as each element's mean: Sc +0.37 and Hf −2.05.", "The density has maxima away from the nuclei, whose 0.53 electrons per formula unit belong to no atom.", "Where an element's atoms differ, their charges by site are: Sc1 +0.31, Sc2 −0.09 and Sc3 +0.61.", "The atoms' regions have mean volumes, in Å³, of: Sc 21.1 and Hf 42.1. They leave out 2% of the cell, where the density is under 0.001 electrons per bohr³ or belongs to no atom."]}, "run_times": {"this_property": ["Our DFT code, r²SCAN single point with Bader charges, 2 runs (16 atoms, 216 k-points, spin-polarised): 4.7 to 8.2 min each on 16 vCPUs (Intel Xeon)."]}}